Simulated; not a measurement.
{"formula": "MnNi", "space_group": "P4/mmm", "property": "cell", "units": {"volume": "Å³ per atom", "a": "Å", "c": "Å"}, "notes": ["A calculated cell leaves out zero-point and thermal expansion, unless its method names them.", "The starting structure is a calculated one from the Open Quantum Materials Database, with 2 atoms in the primitive cell.", "Each ground state has the lowest of a few collinear magnetic orders, which needn't be the real crystal's.", "A method without structure_from relaxed the crystal itself. Its time sums all of its runs on this crystal, with any search of magnetic orders. A method with structure_from starts from that ground state, whose runs its time leaves out, and so does one with relaxed_again_from, which then relaxes the crystal by its own method. Runs on elements and free atoms, which many crystals share, are mostly left out too. Machines differ, so like runs' times can differ severalfold. K-points are counted before symmetry."], "calculated": {"learned potentials": [{"method": "MACE-MPA-0 (a learned potential that was trained on PBE), at its own relaxed structure and not DFT's", "program": "UPET 0.3.1; MACE 0.3.16; ASE 3.30", "calculation": "a look by learned potentials", "qualified_as": {"volume": "in space group Pm-3m"}, "values": {"volume": 12.63}, "vCPU_hours": 0.38, "longest_run": "The learned potentials MACE-MPA-0, PET-MAD, PET-OMat and PET-OMATPES, relaxation in each (32 atoms): 57 s on 4 vCPUs (AMD EPYC)", "time_is_shared_with": ["PET-OMATPES", "PET-OMat"]}, {"method": "PET-OMat (a learned potential that was trained on PBE), at its own relaxed structure and not DFT's", "program": "UPET 0.3.1; MACE 0.3.16; ASE 3.30", "calculation": "a look by learned potentials", "qualified_as": {"volume": "in space group Pm-3m"}, "values": {"volume": 12.35}, "vCPU_hours": 0.38, "longest_run": "The learned potentials MACE-MPA-0, PET-MAD, PET-OMat and PET-OMATPES, relaxation in each (32 atoms): 57 s on 4 vCPUs (AMD EPYC)", "time_is_shared_with": ["PET-OMATPES", "MACE-MPA-0"]}, {"method": "PET-OMATPES (a learned potential that was trained on r²SCAN), at its own relaxed structure and not DFT's", "program": "UPET 0.3.1; MACE 0.3.16; ASE 3.30", "calculation": "a look by learned potentials", "qualified_as": {"volume": "in space group Pm-3m"}, "values": {"volume": 12.4}, "vCPU_hours": 0.38, "longest_run": "The learned potentials MACE-MPA-0, PET-MAD, PET-OMat and PET-OMATPES, relaxation in each (32 atoms): 57 s on 4 vCPUs (AMD EPYC)", "time_is_shared_with": ["PET-OMat", "MACE-MPA-0"]}], "the local density approximation": [{"method": "LDA", "program": "our DFT code", "values": {"volume": 10.5, "a": 2.438, "c": 3.534}, "magnetic_order": "antiferromagnetic", "vCPU_hours": 0.6, "longest_run": "Our DFT code, LDA single point (8 atoms, 800 k-points, spin-polarised, light settings): 27 s on 16 vCPUs (Intel Xeon)"}], "GGAs": [{"method": "AM05", "program": "VASP 6.6.1", "values": {"volume": 11.01, "a": 2.491, "c": 3.549}, "magnetic_order": "antiferromagnetic"}, {"method": "BLYP", "program": "our DFT code", "values": {"volume": 12.24, "a": 2.598, "c": 3.627}, "magnetic_order": "antiferromagnetic", "vCPU_hours": 0.73, "longest_run": "Our DFT code, BLYP relaxation (4 atoms, 4,312 k-points, spin-polarised, 5 steps): 46 s on 16 vCPUs (Intel Xeon)"}, {"method": "PBE", "program": "VASP 6.6.1", "values": {"volume": 11.71, "a": 2.557, "c": 3.584}, "magnetic_order": "antiferromagnetic"}, {"method": "PBE", "program": "our DFT code", "values": {"volume": 11.7, "a": 2.555, "c": 3.583}, "magnetic_order": "antiferromagnetic", "vCPU_hours": 0.58, "longest_run": "Our DFT code, PBE relaxation (4 atoms, 792 k-points, spin-polarised, 11 steps): 31 s on 4 vCPUs (AMD EPYC)"}, {"method": "PBEsol", "program": "our DFT code", "values": {"volume": 11.05, "a": 2.495, "c": 3.55}, "magnetic_order": "antiferromagnetic", "vCPU_hours": 0.47, "longest_run": "Our DFT code, PBEsol relaxation (2 atoms, 9,386 k-points, spin-polarised, 6 steps): 19 s on 4 vCPUs (AMD EPYC)"}, {"method": "PBEsol", "program": "VASP 6.6.1", "values": {"volume": 11.06, "a": 2.495, "c": 3.553}, "magnetic_order": "antiferromagnetic"}, {"method": "revPBE", "program": "our DFT code", "values": {"volume": 12.05, "a": 2.589, "c": 3.593}, "magnetic_order": "antiferromagnetic", "vCPU_hours": 0.61, "longest_run": "Our DFT code, revPBE relaxation (2 atoms, 7,680 k-points, spin-polarised, 6 steps): 39 s on 4 vCPUs (AMD EPYC)"}, {"method": "RPBE", "program": "our DFT code", "values": {"volume": 12.18, "a": 2.603, "c": 3.596}, "magnetic_order": "antiferromagnetic", "vCPU_hours": 0.59, "longest_run": "Our DFT code, RPBE relaxation (4 atoms, 792 k-points, spin-polarised, 10 steps): 28 s on 4 vCPUs (AMD EPYC)"}], "GGAs with dispersion forces": [{"method": "BEEF-vdW", "program": "VASP 6.6.1", "values": {"volume": 12.08, "a": 2.598, "c": 3.579}, "magnetic_order": "antiferromagnetic"}, {"method": "optB86b-vdW", "program": "VASP 6.6.1", "values": {"volume": 11.36, "a": 2.525, "c": 3.564}, "magnetic_order": "antiferromagnetic"}, {"method": "optB88-vdW", "program": "VASP 6.6.1", "values": {"volume": 11.58, "a": 2.543, "c": 3.58}, "magnetic_order": "antiferromagnetic"}, {"method": "PBE+D3", "program": "our DFT code", "values": {"volume": 11.29, "a": 2.519, "c": 3.56}, "magnetic_order": "antiferromagnetic", "vCPU_hours": 0.6, "longest_run": "Our DFT code, PBE+D3 relaxation (2 atoms, 8,192 k-points, spin-polarised, 9 steps): 25 s on 4 vCPUs (AMD EPYC)"}, {"method": "rev-vdW-DF2", "program": "VASP 6.6.1", "values": {"volume": 11.39, "a": 2.526, "c": 3.568}, "magnetic_order": "antiferromagnetic"}, {"method": "revPBE+D3", "program": "our DFT code", "values": {"volume": 11.24, "a": 2.516, "c": 3.549}, "magnetic_order": "antiferromagnetic", "vCPU_hours": 0.89, "longest_run": "Our DFT code, revPBE+D3 relaxation (4 atoms, 4,394 k-points, spin-polarised, 5 steps): 49 s on 16 vCPUs (Intel Xeon)"}, {"method": "rVV10", "program": "VASP 6.6.1", "values": {"volume": 11.73, "a": 2.55, "c": 3.609}, "magnetic_order": "antiferromagnetic"}, {"method": "vdW-DF-cx", "program": "VASP 6.6.1", "values": {"volume": 11.18, "a": 2.509, "c": 3.552}, "magnetic_order": "antiferromagnetic"}, {"method": "vdW-DF2", "program": "VASP 6.6.1", "values": {"volume": 12.56, "a": 2.622, "c": 3.653}, "magnetic_order": "antiferromagnetic"}, {"method": "vdW-DF3-opt2", "program": "VASP 6.6.1", "values": {"volume": 11.32, "a": 2.52, "c": 3.566}, "magnetic_order": "antiferromagnetic"}], "meta-GGAs": [{"method": "LAK", "program": "VASP 6.6.1", "values": {"volume": 13.25}, "magnetic_order": "ferromagnetic"}, {"method": "MS2", "program": "VASP 6.6.1", "notes": ["In our tests on magnetic metals, MS2's runs in VASP on one structure settled in states up to 0.17 eV per atom apart."], "values": {"volume": 11.53, "a": 2.56, "c": 3.519}, "magnetic_order": "antiferromagnetic"}, {"method": "OFR2", "program": "VASP 6.6.1", "values": {"volume": 11.32, "a": 2.534, "c": 3.527}, "magnetic_order": "antiferromagnetic"}, {"method": "revTPSS", "program": "VASP 6.6.1", "values": {"volume": 11.24, "a": 2.522, "c": 3.532}, "magnetic_order": "antiferromagnetic"}, {"method": "r²SCAN", "program": "our DFT code", "values": {"volume": 12.46}, "magnetic_order": "ferromagnetic", "vCPU_hours": 1.1, "longest_run": "Our DFT code, r²SCAN relaxation (8 atoms, 507 k-points, spin-polarised, 11 steps): 71 s on 16 vCPUs (Intel Xeon)"}, {"method": "r²SCAN", "program": "VASP 6.6.1", "values": {"volume": 12.45}, "magnetic_order": "ferromagnetic"}, {"method": "r²SCAN+D3", "program": "our DFT code", "values": {"volume": 12.29}, "magnetic_order": "ferromagnetic", "vCPU_hours": 1.1, "longest_run": "Our DFT code, r²SCAN+D3 relaxation (4 atoms, 4,212 k-points, spin-polarised, 5 steps): 54 s on 16 vCPUs (Intel Xeon)"}, {"method": "r²SCAN+D4", "program": "our DFT code", "values": {"volume": 12.36}, "magnetic_order": "ferromagnetic", "vCPU_hours": 0.98, "longest_run": "Our DFT code, r²SCAN+D4 relaxation (4 atoms, 4,500 k-points, spin-polarised, 6 steps): 24 s on 16 vCPUs (Intel Xeon)"}, {"method": "r²SCAN+rVV10", "program": "our DFT code", "values": {"volume": 12.31}, "magnetic_order": "ferromagnetic", "vCPU_hours": 0.95, "longest_run": "Our DFT code, r²SCAN+rVV10 relaxation (2 atoms, 3,564 k-points, spin-polarised, 11 steps): 24 s on 4 vCPUs (AMD EPYC)"}], "hybrid functionals": [{"method": "B3LYP", "program": "our DFT code", "values": {"volume": 13.36}, "magnetic_order": "ferromagnetic", "vCPU_hours": 45, "longest_run": "Our DFT code, B3LYP relaxation (4 atoms, 1,000 k-points, spin-polarised, 10 steps): 56 min on 16 vCPUs (Intel Xeon)"}, {"method": "HSE06", "program": "our DFT code", "values": {"volume": 12.96}, "magnetic_order": "ferromagnetic", "vCPU_hours": 32, "longest_run": "Our DFT code, HSE06 relaxation (4 atoms, 1,000 k-points, spin-polarised, 10 steps): 40 min on 16 vCPUs (AMD EPYC)"}, {"method": "HSE06+D3", "program": "our DFT code", "caution": "Some of these results are doubtful; see the notes after them.", "values": {"volume": 12.5}, "magnetic_order": "ferromagnetic", "vCPU_hours": 26, "longest_run": "Our DFT code, HSE06+D3 relaxation (4 atoms, 10×10×10 k-mesh, spin-polarised, 4 steps): 20 min on 16 vCPUs (AMD EPYC)", "notes_on_the_results": {"notes": ["D3's coefficients change steeply with this crystal's size, which may have given it a false cell, energy, modulus or magnetic order."]}}, {"method": "HSEsol", "program": "our DFT code", "values": {"volume": 12.49}, "magnetic_order": "ferromagnetic", "vCPU_hours": 33, "longest_run": "Our DFT code, HSEsol relaxation (4 atoms, 1,000 k-points, spin-polarised, 10 steps): 46 min on 16 vCPUs (AMD EPYC)"}, {"method": "PBE0", "program": "our DFT code", "values": {"volume": 12.94}, "magnetic_order": "ferromagnetic", "vCPU_hours": 48, "longest_run": "Our DFT code, PBE0 relaxation (4 atoms, 1,000 k-points, spin-polarised, 10 steps): 57 min on 16 vCPUs (Intel Xeon)"}, {"method": "r²SCAN0", "program": "our DFT code", "values": {"volume": 12.89}, "magnetic_order": "ferromagnetic", "vCPU_hours": 52, "longest_run": "Our DFT code, r²SCAN0 relaxation (4 atoms, 1,000 k-points, spin-polarised, 10 steps): 56 min on 16 vCPUs (Intel Xeon)"}, {"method": "r²SCANh", "program": "our DFT code", "values": {"volume": 12.68}, "magnetic_order": "ferromagnetic", "vCPU_hours": 26, "longest_run": "Our DFT code, r²SCANh relaxation (4 atoms, 1,000 k-points, spin-polarised, 7 steps): 32 min on 16 vCPUs (AMD EPYC)"}]}, "without_a_value": [{"methods": ["r²SCAN in ABINIT"], "why": "It gave no result. The electrons settled in another state when the bands were calculated."}, {"methods": ["PBE+U in our DFT code"], "why": "Our set-up doesn't run it: PBE+U's Hubbard U and elements' energies were fitted to oxides, and don't hold in an alloy."}, {"methods": ["SCAN in VASP"], "why": "Our set-up doesn't run it."}, {"methods": ["r²SCAN-L in VASP"], "why": "Our set-up doesn't run it."}], "notes_on_the_results": {"notes_on_several_methods": [{"methods": ["LAK", "r²SCAN", "r²SCAN+D3", "r²SCAN+D4", "r²SCAN+rVV10", "B3LYP", "HSE06", "HSE06+D3", "HSEsol", "PBE0", "r²SCAN0", "r²SCANh"], "note": "Its relaxed structure has space group Pm-3m."}]}}